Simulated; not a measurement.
{"formula": "Rb3Mn2Br2Cl5", "space_group": "I4/mmm", "property": "effective masses", "method": {"name": "r²SCAN+U+rVV10 without spin–orbit coupling or phonons, as the bare bands' conductivity masses, averaged over each edge's carriers at 300 K", "program": "The DFT code and BoltzTraP2 26.3.1"}, "notes": ["A carrier's mass is the harmonic mean over directions.", "The distance to the next band is the least at one k-point, among the states within 0.1 eV of the edge.", "The moments are held in their order, which a real crystal may have lost at 300 K. Another order, even of nearly the same energy, can halve or double a heavy mass.", "These masses can depend strongly on the U, and with the same U two codes differed by a quarter in one of our tests. Real carriers in such a crystal may hop as small polarons, which are left out.", "The remaining notes are on the crystal's structure and ground state.", "In our tests on five chlorides and bromides, the gap in r²SCAN with a U was up to 1.5 eV too narrow.", "r²SCAN+U+rVV10 can choose the wrong magnetic order, or give one to a crystal that really has none."], "caution": "Some of these results are doubtful; see the notes after them.", "structure": {"cell": {"a": 5.044, "c": 26.771}, "sites": [["Rb", "2a", 0, 0, 0], ["Rb", "4e", 0, 0, 0.1779], ["Mn", "4e", 0, 0, 0.4046], ["Br", "4e", 0, 0, 0.3052], ["Cl", "2b", 0, 0, 0.5], ["Cl", "8g", 0, 0.5, 0.0921]], "relaxed_in": "r²SCAN+U+rVV10 (U = 1.7 eV on Mn)", "starting_structure": "a calculated one from the Alexandria database"}, "values": {"electron_mass_mₑ": 1.6, "electron_masses_by_direction_mₑ": {"in the ab plane": 1.1, "along c": 25}, "electron_density_of_states_mass_mₑ": 3.4, "effective_density_of_conduction_states_at_300_K_per_cm3": 1.6e+20, "distance_to_the_next_conduction_band_of_its_spin_eV": 0.0, "hole_mass_mₑ": 4.0, "hole_masses_by_direction_mₑ": {"in the ab plane": 5.9, "along c": 2.4}, "hole_density_of_states_mass_mₑ": 5.4, "effective_density_of_valence_states_at_300_K_per_cm3": 3.2e+20, "distance_to_the_next_valence_band_of_its_spin_eV": 0.0}, "ground_state": {"method": "r²SCAN+U+rVV10", "program": "dft", "energy_above_hull_meV_per_atom": 0, "magnetic_order": "antiferromagnetic"}, "notes_on_the_results": {"notes": ["The magnetic cell is twice as large as the crystal's primitive cell. That folds the bands, so the next band can be the same one, brought from another wavevector."], "on_the_method": {"known_error": "We have no test on magnets or on bands as narrow as its holes', whose masses depend strongly on the functional and the U, and whose real carriers often hop as small polarons."}}, "run_times": {"this_property": ["r²SCAN+U+rVV10 single point with band energies, 7 runs (24 atoms, 64 k-points, spin-polarised): from 21 s (bands at 1 k-point) to 4.3 min (bands at 320 k-points) on 16 vCPUs (Intel Xeon), summing to 16 min.", "BoltzTraP2, band interpolation and Boltzmann transport (24 atoms, 26 bands, 420 irreducible k-points): 11 s on 4 vCPUs (AMD EPYC).", "Together these used 4.2 vCPU-hours."]}}